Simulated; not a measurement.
{"material": "amorphous Al₀.₆Y₀.₄O₁.₅ on 4H-SiC", "family": "amorphous insulators on GaN and silicon carbide", "design": {"channel": "4H-SiC", "host": "Al", "guest": "Y", "share": 0.4, "nitrogen": 0}, "what": "band alignment of amorphous Al₀.₆Y₀.₄O₁.₅ on 4H-SiC(0001)", "method": "The line-up is the mean of 10 stacks in r²SCAN, and the insulator's edges are the median of 6 vibrating cells in dielectric-dependent PBE0. All were quenched with the learned potential PET-MAD. The channel's edges are HSE06's, with spin–orbit coupling. The code is our DFT code, but for the channel's lattice and spin–orbit shift and the permittivity, which are VASP's. The interfaces are abrupt, with no interlayer. A stack has a gap if r²SCAN gives it over 0.3 eV at its one k-point. The others are averaged in, and the barriers are unsound if they are the majority. The optical permittivity is from r²SCAN in VASP.", "check_against_measurements": {"summary": "Barriers for holes were compared with 18 photoemission values from three groups, mostly of simple oxides on GaN. A change of insulator within one group's values was 0.63 eV off, against 1.03 eV for predicting no change, but among the metal oxides alone it was hardly better than predicting no change. Barriers for electrons failed the same check (1.6 eV off, no better than no change), and oxynitrides, the interface's own dipole and the other properties are unchecked.", "properties": {"barrier for holes": {"bar": "missed, with an error in a change of 0.63 eV, where 0.5 was allowed and predicting no change gives 1.03", "least_change_taken_as_resolved": "0.65 eV"}}, "failed": {"barrier for electrons": "an error in a change of 1.63 eV, against a bar of 0.50 and 1.60 for predicting no change"}}, "known_limit": "Against 12 measured cases on GaN and SiC, ten of this method's conduction edges were within about 0.8 eV, as often high as low. MgO's was about 3 eV too low, and that of an oxide of Al and Ti 1.5 eV too high. So a change in the barrier for electrons between insulators was no better than predicting none.", "caveats": ["By our own rule, a cell is partly crystallised if its cations' strongest Bragg peak is over half a perfect crystal's. Glassy ones have 0.15 to 0.4 of it, and some lie between.", "The hybrid's gaps of these glasses can miss those of real films by about 2 eV either way. Silica's is 9.9 eV against a measured 8.9 (Afanas'ev and Stesmans, 2000), and MgO's barriers on GaN are 2.3 eV for holes and 0.1 for electrons, against a measured 1.2 and 2.8 (Supardan and colleagues, 2019)."], "against_photoemission": "This very pair wasn't compared. In the check's Al₂O₃ on 4H-SiC, the insulator's conduction edge over the channel's valence edge is 0.82 eV below one group's measured value, and the barrier for holes is 0.71 eV above one group's measured value. This design may miss by another amount.", "percent_of_stacks_with_a_gap": 100.0, "channel_gap_ev": 3.137, "values": {"electron_barrier_ev": 0.758, "hole_barrier_ev": 2.74, "insulator_gap_ev": 6.635, "density_g_cm3": 3.874, "optical_permittivity": 3.138}, "standard_errors_of_sampling": {"electron_barrier_ev": 0.107, "hole_barrier_ev": 0.113, "insulator_gap_ev": 0.062, "density_g_cm3": 0.036, "optical_permittivity": 0.019}, "partly_crystallised_but_counted_with_the_rest": {"stacks": "0 of 10", "cells_of_the_glass": "0 of 6"}, "definitions": "The barrier for holes is the channel's valence edge less the insulator's, and that for electrons is the insulator's conduction edge less the channel's. By our own rule, the glass's valence edge passes over one filled level for every 20 anions, which in oxides usually puts it 0.2 to 0.7 eV under the highest, and with nitrogen can put it further. Its conduction edge passes over up to as many empty levels that are spread over fewer than ten atoms.", "run_times": ["r²SCAN and HSE06 on the channel's crystal in our DFT code (8 atoms): 8 s on 16 vCPUs (Intel Xeon).", "melt, quench and vibrations of the glass with PET-MAD, 6 runs (110 atoms): 780 to 2,327 s each on 4 vCPUs (AMD EPYC, Intel Xeon).", "r²SCAN relaxation of the glass in our DFT code, 6 runs (110 atoms): 88 to 298 s each on 16 vCPUs (AMD EPYC, Intel Xeon).", "levels of the glass in our DFT code, once with HSE06 and twice with dielectric-dependent PBE0, 6 runs (110 atoms): 151 to 569 s each on 16 vCPUs (AMD EPYC).", "melt and quench of the insulator on the channel with PET-MAD, 10 runs (285 atoms): 1,357 to 2,063 s each on 16 vCPUs (AMD EPYC, Intel Xeon).", "r²SCAN relaxation of the stack in our DFT code, 10 runs (381 atoms): 159 to 447 s each on 16 vCPUs (AMD EPYC, Intel Xeon)."]}